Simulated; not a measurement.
{"formula": "Mn6SbO12", "space_group": "R-3", "property": "orbital make-up of the electronic states", "method": {"name": "r²SCAN+U (U = 1.7 eV on Mn), with Löwdin's projections of the states", "program": "our DFT code", "known_error": "In our tests on eleven compounds of Cr to Ni, VASP's U, which acts on other orbitals than our DFT code's, gave the d states 1 to 9 points more of the valence edge, in one made the lowest empty state another band's, and moved the d states' centre up by up to 0.4 eV and the anion's p down by up to 0.6 in the five where those were compared, while another choice of orbitals often changes a share by 10 to 60% of itself."}, "notes": ["Our DFT code projects the states on free atoms' orbitals, made orthogonal by Löwdin's method, and our own script averages over energy, so counts and shares are approximate.", "A shell's centre is the mean energy of the middle 80% of its filled states, over all its element's atoms, and its marks are the means around their 10% and 90% points. Its count includes its share of the bonds, so a formally empty shell has one too.", "What a shell has below the lowest energy that is counted, as in the 2s bands of N, O and F, is left out, so its count can be short.", "Energies are from the Fermi level, and states are counted down to −12 eV, or −17 for Sb 5s. A shell may have gaps between its marks, so its centre is a mean and needn't be a level. Weight in a distant band can pull a mark far out, and the centre too.", "The U lowers the filled states of the shell that it acts on and raises the empty ones, so these figures depend on its size.", "Densities of states are of both spins, and are converged to about 5%, except beside narrow peaks and in dips. Those at the Fermi level are averaged over about 0.1 eV, so beside a steep edge they take in its tail.", "The rest of the states lies in shells that aren't named, such as most elements' outer s, or in no orbital, as between the atoms. Most metals' empty p shells aren't projected on, so their neighbours' counts and shares take in part of that weight.", "These states are calculated without spin–orbit coupling, which would split Sb 5p.", "The remaining notes are on the crystal's structure and ground state.", "r²SCAN+U can choose the wrong magnetic order, or give one to a crystal that really has none.", "With a U, an order of the d orbitals can distort a crystal far more than it really does."], "caution": "The crystal's structure or ground state is in some doubt; see the notes after the results.", "values": {"filled_shells": {"Mn 3d": {"electrons_per_atom": 4.9, "centre_eV": -3.98, "lower_mark_eV": -6.3, "upper_mark_eV": -1.3}, "Sb 5s": {"electrons_per_atom": 0.7, "centre_eV": -9.01, "lower_mark_eV": -9.4, "upper_mark_eV": -5.8}, "Sb 5p": {"electrons_per_atom": 1.0, "centre_eV": -5.74, "lower_mark_eV": -7.0, "upper_mark_eV": -2.7}, "O 2p": {"electrons_per_atom": 5.0, "centre_eV": -3.79, "lower_mark_eV": -6.4, "upper_mark_eV": -1.4}}, "states_at_the_fermi_level_per_eV_per_atom": 0.2, "mean_states_per_eV_per_atom_in_ranges_from_the_fermi_level": {"−1.5 to 0 eV": 0.38, "−0.3 to 0 eV": 0.26, "0 to 0.3 eV": 0.18, "0 to 1.5 eV": 0.12}, "shares_at_the_fermi_level_percent": {"O 2p": 59, "Mn 3d": 37, "the rest": 3}, "states_at_the_fermi_level_per_eV_per_atom_of_its_element": {"Mn 3d": 0.23, "Sb 5s": 0.002, "Sb 5p": 0.013, "O 2p": 0.19}}, "structure": {"cell": {"a": 8.813, "c": 17.822}, "sites": [["Mn", "18f", 0.0083, 0.7707, 0.4317], ["Mn", "18f", 0.0576, 0.8006, 0.9109], ["Sb", "6c", 0, 0, 0.272], ["O", "18f", 0.0027, 0.1927, 0.6724], ["O", "18f", 0.0119, 0.2325, 0.4551], ["O", "18f", 0.0451, 0.8428, 0.0724], ["O", "18f", 0.05, 0.8439, 0.7924]], "relaxed_in": "r²SCAN+U (U = 1.7 eV on Mn)", "starting_structure": "a calculated one from the Alexandria database"}, "ground_state": {"method": "r²SCAN+U", "program": "our DFT code", "energy_above_hull_meV_per_atom": 64, "magnetic_order": "ferromagnetic", "kind_of_order_is_decided_in_this_method": false}, "notes_on_the_results": {"notes": ["Within 1.5 eV of the Fermi level the density of states, per eV and atom and averaged over about 0.1 eV, is highest (0.64) at −1.40 eV. It stays above half of that from −1.68 to −0.43 eV, which reaches beyond those 1.5 eV. Unaveraged, it is under 0.002, as in a gap or a very light band, from about +0.28 to +0.68 eV.", "The remaining notes are on the crystal's structure and ground state.", "The crystal's relaxation began in space group R-3 with 19 atoms in the primitive cell, and didn't keep that symmetry.", "The magnetic order is undecided, since the lowest states are too close to rank with confidence.", "The electrons with a U may settle in several states, and this is the lowest that a search found in this cell.", "The ground state's Fermi level lies about 0.2 eV below a gap of about 0.4 eV, with 2 holes between them for every 38 atoms.", "The crystal comes out as a metal with its U, which suits insulators: a U favours moments, and an order of charges or orbitals that would open a gap can be missed."]}, "run_times": {"this_property": ["Our DFT code, r²SCAN+U single point with density of states (76 atoms, 5×5×5 k-mesh, 10×10×10 k-mesh for the density of states, spin-polarised): 24 min on 16 vCPUs (AMD EPYC)."]}}